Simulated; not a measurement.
{"formula": "Mn2NbGa", "space_group": "P4/mmm", "property": "relaxed structure and formation energy", "method": {"name": "r²SCAN", "program": "dft", "known_error": "On magnetic metals in our tests, it missed measured formation enthalpies by 0.08 eV per atom and volumes by 2% on average. Its competing phases and elements may have used any of our builds. Put on one zero, their energies agreed within 0.13 meV per atom in nine of ten, but about one magnetic run in fifty ended in another state."}, "notes": ["A learned potential took the relaxation's first steps, and DFT finished it. No distortion of lower symmetry was looked for, except any that an order of spins or orbitals brings, so the crystal may be unstable against one.", "The hull is built from a list of measured and predicted phases of these elements, in the same method. Most of those were relaxed by a learned potential and then loosely by DFT, which in a few left the potential's cell as it was.", "In our tests the cohesive energies of 22 transition metals missed by 0.4 eV per atom on average, and a compound carries its elements' errors in proportion.", "The states at the Fermi level are averaged over about 0.1 eV.", "r²SCAN can give a metal moments that are too large, or that the real one lacks, and can choose the wrong order.", "r²SCAN's large moments on Mn made several metals' volumes over 5% too large in our tests."], "structure": {"cell": {"a": 4.224, "c": 3.324}, "sites": [["Mn", "2e", 0, 0.5, 0.5], ["Nb", "1a", 0, 0, 0], ["Ga", "1c", 0.5, 0.5, 0]], "relaxed_in": "r²SCAN", "before_relaxation": {"source": "a calculated one from the Alexandria database", "space_group": "P4/mmm", "cell": {"a": 4.091, "c": 3.281}, "sites": [["Mn", "2e", 0, 0.5, 0.5], ["Nb", "1a", 0, 0, 0], ["Ga", "1c", 0.5, 0.5, 0]]}}, "values": {"formation_energy_eV_per_atom": -0.133, "energy_above_hull_meV_per_atom": 111, "cohesive_energy_eV_per_atom": 4.07, "band_gap_eV": 0.0, "states_at_fermi_level_per_eV_per_atom": 0.61, "unenhanced_sommerfeld_coefficient_mJ_per_K2_per_mol_of_atoms": 1.45, "density_g_per_cm3": 7.63, "volume_Å3_per_atom": 14.83, "magnetic_order": "ferrimagnetic", "kind_of_order_is_decided_in_this_method": true, "net_moment_μB_per_formula_unit": 4.67, "dimensions_of_bonding": 3, "is_polar": false, "nearest_neighbours_Å": {"Mn–Ga": 2.69, "Mn–Nb": 2.69}, "neighbours": {"Mn": "4 Nb at 2.69 Å, 4 Ga at 2.69 Å and 4 Mn at 2.99 Å", "Nb": "8 Mn at 2.69 Å, 4 Ga at 2.99 Å and 2 Nb at 3.32 Å", "Ga": "8 Mn at 2.69 Å and 4 Nb at 2.99 Å"}, "shortest_distances_of_other_pairs_Å": {"Ga–Ga": 3.32}, "lowest_mixture_of_other_formulas": [{"formula": "Nb3Ga2", "space_group": "P4/mbm", "share_of_atoms": 0.417, "formation_energy_eV_per_atom": -0.449, "structure_is_from": "the Materials Project"}, {"formula": "Mn3Ga", "space_group": "I4/mmm", "share_of_atoms": 0.333, "formation_energy_eV_per_atom": -0.172, "structure_is_from": "the Materials Project"}, {"formula": "Mn", "share_of_atoms": 0.25}], "energy_above_that_mixture_meV_per_atom": 111}, "notes_on_the_results": {"notes": ["The formation energy is relative to antiferromagnetic δ-Mn (lower in r²SCAN than its usual form), bcc Nb and α-Ga.", "Another structure of this formula, one from the Materials Project in space group Fm-3m, lies 60 meV per atom below the crystal. That structure has a formation energy of −0.194 eV per atom and 15.0 Å³ per atom, and is listed with 4 atoms in its primitive cell. On its own mesh of k-points, that structure's gap is zero in r²SCAN."]}, "run_times": {"relaxation_and_ground_state": ["The learned potential PET-OMat, first guess at the structure, which DFT may not use (4 atoms): 6 s on 4 vCPUs (Intel Xeon).", "r²SCAN single point, 2 runs (4 atoms, spin-polarised): 6 s (160 k-points) and 9 s (504 k-points, light settings) on 4 vCPUs (AMD EPYC).", "r²SCAN relaxation (4 atoms, 686 k-points, spin-polarised, 7 steps): 15 s on 4 vCPUs (AMD EPYC).", "r²SCAN relaxation, 6 runs (spin-polarised): from 9 s (8 atoms, 384 k-points, 6 steps) to 20 s (8 atoms, 350 k-points, 10 steps) on 16 vCPUs (AMD EPYC), summing to 87 s.", "r²SCAN single point, 14 runs (spin-polarised): from 6 s (4 atoms, 504 k-points, light settings) to 19 s (16 atoms, 144 k-points, light settings) on 4 vCPUs (AMD EPYC), summing to 2.6 min.", "r²SCAN single point, 2 runs (spin-polarised): 25 s (16 atoms, 968 k-points) and 33 s (8 atoms, 756 k-points) on 16 vCPUs.", "r²SCAN single point with band energies (4 atoms, 3,872 k-points, bands at 326 k-points, spin-polarised): 11 s on 16 vCPUs (AMD EPYC).", "Together these used 55 vCPU-minutes."]}}